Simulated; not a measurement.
{"formula": "Mn2GeS4", "space_group": "Pnma", "property": "magnetocrystalline anisotropy and orbital moments", "method": {"name": "r²SCAN with spin–orbit coupling, in the projected form, by second variation, without the spins' canting", "program": "dft", "known_error": "On insulators with first-row d³ or high-spin d⁵ ions in our tests, it missed the measured anisotropy by up to 0.35 meV per magnetic atom. On eight of those in the DFT code, second variation missed by up to 0.13 meV, which was half of that crystal's measured value, and gave the wrong sign for one with a tiny anisotropy. r²SCAN has no unique form for spins that can tilt. On 60 random magnets with small cells, in the DFT code but with older PAW data and coarser k-meshes, the spin–orbit part in its multicollinear form, which we trust less, differed from the projected form's by a median of 21%, and had the other sign for 6."}, "notes": ["In the calculated order, spins are parallel out to 3.92 Å, and opposed in all of the Mn1–Mn2 pairs at 4.55 Å and in all at 4.60 Å. An element's sites are numbered as they come in the structure. The real crystal's pattern can be another.", "The anisotropy is for 0 K, and includes the dipolar energy. We haven't tested the orbital moments against measurements.", "The remaining notes are on the crystal's structure and ground state.", "r²SCAN can choose the wrong magnetic order, or give one to a crystal that really has none."], "caution": "Some of these results are doubtful; see the notes after them.", "structure": {"cell": {"a": 12.717, "b": 7.403, "c": 6.021}, "sites": [["Mn", "4a", 0, 0, 0], ["Mn", "4c", 0.2713, 0.25, -0.0067], ["Ge", "4c", 0.0895, 0.25, 0.4146], ["S", "4c", 0.0927, 0.25, 0.7789], ["S", "4c", 0.4298, 0.25, 0.2426], ["S", "8d", 0.1677, 0.0157, 0.2495]], "relaxed_in": "r²SCAN", "starting_structure": "a measured one from the Crystallography Open Database"}, "values": {"anisotropy_constant_MJ_per_m3": 0.0019, "anisotropy_energy_meV_per_magnetic_atom": 0.0009, "easy_axis": "c", "hard_axis": "a", "direction_is_clear_of_the_known_error": false, "orbital_moments_μB": {"spins along c": {"Mn1": 0.005, "Mn2": 0.006}, "spins along b": {"Mn1": 0.005, "Mn2": 0.005}}}, "ground_state": {"method": "r²SCAN", "program": "dft", "energy_above_hull_meV_per_atom": 0, "magnetic_order": "antiferromagnetic"}, "notes_on_the_results": {"notes": ["Spin–orbit coupling is added to the collinear state by second variation. In r²SCAN the spin moments within atomic spheres are Mn1 ±4.35, Mn2 ±4.31, S1 ±0.06, S2 ±0.03 μB. Without spin–orbit coupling, and on a rough k-mesh, the gap is about 1.2 eV.", "The easiest direction comes out as c. Spins along b cost 0.0009 meV per magnetic atom more, and along a, the hardest, 0.0192. The barrier between the first two is K = 0.0019 MJ/m³, to within about 0.0001 from the k-points and their smearing. K is less than semilocal functionals usually miss by in an insulator, so which direction is easier isn't settled.", "In meV per magnetic atom, the energy along b less that along c is made of +0.041 from spin–orbit coupling in second variation and −0.040 from the dipolar fields between the atoms (without a sample's shape). Half the change in each element's spin–orbit energy is Mn +0.026, Ge +0.004, S +0.011. That splits what two elements cause together equally between them, and would add up to the first part if second order were exact.", "Orbital moments are means over a site's atoms, projected on orthogonalised (Löwdin) atomic orbitals, in second variation, and positive where parallel to the atom's spin.", "The dipolar part is summed over the spin density of the run without spin–orbit coupling. It leaves out each atom's field on itself, taking an atom to be all the points that lie nearest to it. With touching spheres as the atoms, it would be −0.039 meV per magnetic atom, in place of −0.040.", "In its projected form, r²SCAN sees the spin density only along the direction that is being tested, so a tilt of the spins away from that direction has no exchange field. Symmetry lets the spins cant when they lie along some of these directions. The projected form leaves out the energy of that canting, which can exceed the whole anisotropy, and reverse its sign. Second variation in the multicollinear form, which includes canting but can also give an ion a false anisotropy, above all one of spin ½, would make the whole energy along b less that along c +0.0113 meV per magnetic atom, in place of +0.0009.", "The finest k-mesh has 144 points, with a smearing of 0.05 eV. The directions are compared by their free energies at that smearing. The PAW data and the cutoff, of 528 eV, are the defaults of the DFT code.", "The remaining notes are on the crystal's structure and ground state.", "The crystal's relaxation moved far from the starting structure.", "An atom of Mn has a shortest bond of 2.51 Å, against 2.28 in the starting structure. So it may have ended in a higher spin state than the real crystal's, and then the structure, moments and gap aren't the real one's.", "Without a U, the gap in r²SCAN of a compound with moments on an open d shell can be several times too narrow."]}, "run_times": {"this_property": ["r²SCAN single point (28 atoms, 18 k-points, spin-polarised): 34 s on 8 vCPUs (Intel Xeon).", "NumPy and SciPy, dipolar sum over the spin density: 39 s on 8 vCPUs (Intel Xeon).", "r²SCAN single point with force-theorem magnetic anisotropy, continued from the converged state, 3 runs (28 atoms, 18 k-points, spin-polarised): from 1.7 min to 7.2 min (144-point k-mesh for the non-self-consistent bands) on 8 vCPUs (Intel Xeon), summing to 14 min.", "Together these used 2.1 vCPU-hours."]}}